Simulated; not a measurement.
{"formula": "Sr3Ga2P4", "space_group": "Pnnm", "property": "Bader charges", "method": {"name": "r²SCAN+rVV10, with Bader's analysis of the density", "program": "our DFT code", "known_error": "In our tests on over 100 crystals, our DFT code's and VASP's mean charges of an element differed by 0.01 e in the median, and by about 0.3 e at most, in perchlorates, where our DFT code's match a calculation with all the electrons."}, "notes": ["Sites are numbered by element in the order of the structure's list, and are given only where an element's atoms differ by 0.05 e or more.", "A Bader charge is not an oxidation state: in a salt it's usually smaller, and in an alloy it also counts how the atoms share the space.", "Our own script averages the atoms' charges, and gives any maximum of the density on a bond between two like atoms of a non-metal or metalloid to those atoms."], "caution": "The crystal's structure or ground state is in some doubt; see the notes after the results.", "values": {"mean_charges_e": {"Sr": 1.43, "Ga": 0.78, "P": -1.46}, "charges_of_unlike_sites_e": {"P1": -1.42, "P2": -1.5}, "mean_basin_volumes_Å3": {"Sr": 19.4, "Ga": 15.9, "P": 33.2}}, "structure": {"cell": {"a": 6.853, "b": 15.832, "c": 4.104}, "sites": [["Sr", "2a", 0, 0, 0], ["Sr", "4g", 0.297, 0.2006, 0], ["Ga", "4g", 0.1258, 0.4176, 0], ["P", "4g", 0.219, 0.5634, 0], ["P", "4g", 0.2601, 0.841, 0]], "relaxed_in": "r²SCAN+rVV10", "starting_structure": "a calculated one from the Open Quantum Materials Database"}, "ground_state": {"method": "r²SCAN+rVV10", "program": "our DFT code", "energy_above_hull_meV_per_atom": 25, "magnetic_order": "none"}, "notes_on_the_results": {"notes": ["The remaining notes are on the crystal's structure and ground state.", "The crystal lies 25 meV per atom above another structure of this formula, one from the Materials Project in space group C2/c.", "At its size, the gap in r²SCAN+rVV10 is typically 20 to 40% too narrow, by our tests, and can be under half the real one."]}, "run_times": {"this_property": ["Our DFT code, r²SCAN+rVV10 single point with Bader charges (18 atoms, 100 k-points): 13 s on 16 vCPUs (AMD EPYC)."]}}